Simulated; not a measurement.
{"formula": "MgMnPt4Al2", "space_group": "R-3m", "property": "relaxed structure and formation energy", "method": {"name": "r²SCAN", "program": "our DFT code", "known_error": "On magnetic metals in our tests, it missed measured formation enthalpies by 0.08 eV per atom and volumes by 2% on average. Its competing phases and elements may have used any of our builds. Put on one zero, their energies agreed within 0.13 meV per atom in nine of ten, but about one magnetic run in fifty ended in another state."}, "notes": ["A learned potential took the relaxation's first steps, and DFT finished it. No distortion of lower symmetry was looked for, except any that an order of spins or orbitals brings, so the crystal may be unstable against one.", "The values with spin–orbit coupling rest on a further run, with no atom moved and the spins started along c. All the others leave it out. In our tests on six compounds, our DFT code and VASP differed by 0.01 eV per atom on average in the coupling's effect on the formation energy.", "The hull is built from a list of measured and predicted phases of these elements, in the same method. Most of those were relaxed by a learned potential and then loosely by DFT, which in a few left the potential's cell as it was.", "In our tests the cohesive energies of 22 transition metals missed by 0.4 eV per atom on average, and a compound carries its elements' errors in proportion.", "The states at the Fermi level are averaged over about 0.1 eV.", "A label such as Pt1 counts that element's sites, in the structure's order.", "Our list of phases has no other structure of this formula, so none was compared.", "r²SCAN can give a metal moments that are too large, or that the real one lacks, and can choose the wrong order."], "caution": "Some of these results are doubtful; see the notes after them.", "values": {"formation_energy_eV_per_atom": -0.915, "energy_above_hull_meV_per_atom": 66, "cohesive_energy_eV_per_atom": 5.27, "band_gap_eV": 0.0, "states_at_fermi_level_per_eV_per_atom": 0.4, "unenhanced_sommerfeld_coefficient_mJ_per_K2_per_mol_of_atoms": 0.95, "density_g_per_cm3": 12.86, "volume_Å3_per_atom": 14.74, "magnetic_order": "ferromagnetic", "kind_of_order_is_decided_in_this_method": true, "net_moment_μB_per_formula_unit": 4.48, "formation_energy_with_spin_orbit_eV_per_atom": -0.881, "band_gap_with_spin_orbit_eV": 0.0, "states_at_fermi_level_with_spin_orbit_per_eV_per_atom": 0.41, "dimensions_of_bonding": 3, "is_polar": false, "nearest_neighbours_Å": {"Mn–Pt": 2.66, "Pt–Al": 2.66, "Mg–Pt": 2.68}, "neighbours": {"Mg": "8 Pt (6 at 2.68 and 2 at 2.69 Å) and 6 Al at 3.09 Å", "Mn": "8 Pt (2 at 2.66 and 6 at 2.67 Å) and 6 Al at 3.09 Å", "Pt1": "4 Al (1 at 2.66 and 3 at 2.68 Å), 3 Mn at 2.67 Å, 1 Mg at 2.69 Å and 6 Pt (3 at 3.07 and 3 at 3.09 Å)", "Pt2": "1 Mn at 2.66 Å, 4 Al (3 at 2.67 and 1 at 2.70 Å), 3 Mg at 2.68 Å and 6 Pt (3 at 3.09 and 3 at 3.12 Å)", "Al": "8 Pt at 2.66 to 2.70 Å, 3 Mg at 3.09 Å and 3 Mn at 3.09 Å"}, "lowest_mixture_of_other_formulas": [{"formula": "MgPt2Al", "space_group": "P4/mmm", "share_of_atoms": 0.5, "formation_energy_eV_per_atom": -1.027, "structure_is_from": "Alexandria"}, {"formula": "PtAl", "space_group": "P2_13", "share_of_atoms": 0.25, "formation_energy_eV_per_atom": -1.11, "structure_is_from": "the Materials Project"}, {"formula": "MnPt", "space_group": "P4/mmm", "share_of_atoms": 0.25, "formation_energy_eV_per_atom": -0.76, "structure_is_from": "the Materials Project"}], "energy_above_that_mixture_meV_per_atom": 66}, "structure": {"cell": {"a": 4.367, "c": 21.423}, "sites": [["Mg", "3a", 0, 0, 0], ["Mn", "3b", 0, 0, 0.5], ["Pt", "6c", 0, 0, 0.1258], ["Pt", "6c", 0, 0, 0.376], ["Al", "6c", 0, 0, 0.25]], "relaxed_in": "r²SCAN", "before_relaxation": {"source": "a calculated one from the Alexandria database", "space_group": "R-3m", "cell": {"a": 4.396, "c": 21.538}, "sites": [["Mg", "3a", 0, 0, 0], ["Mn", "3b", 0, 0, 0.5], ["Pt", "6c", 0, 0, 0.1268], ["Pt", "6c", 0, 0, 0.3765], ["Al", "6c", 0, 0, 0.2501]]}}, "notes_on_the_results": {"notes": ["In a separate calculation of its elastic constants at 0 K, a strain lowered the structure's energy, so it came out mechanically unstable. These values are for it undistorted.", "The formation energy is relative to hcp Mg, antiferromagnetic δ-Mn (lower in r²SCAN than its usual form), fcc Pt and fcc Al."]}, "run_times": {"relaxation_and_ground_state": ["The learned potential PET-OMat, first guess at the structure, which DFT may not use (8 atoms): 12 s on 4 vCPUs (AMD EPYC).", "Our DFT code, r²SCAN single point, 3 runs (spin-polarised): from 7 s (8 atoms, 108 k-points) to 19 s (16 atoms, 128 k-points, light settings) on 4 vCPUs (AMD EPYC), summing to 37 s.", "Our DFT code, r²SCAN single point, 5 runs (spin-polarised): from 11 s (16 atoms, 128 k-points, light settings) to 20 s (16 atoms, 432 k-points) on 16 vCPUs (AMD EPYC), summing to 70 s.", "Our DFT code, r²SCAN relaxation, 2 runs (spin-polarised, 5 steps): 11 s (8 atoms, 392 k-points) and 16 s (16 atoms, 432 k-points) on 16 vCPUs (AMD EPYC).", "Our DFT code, r²SCAN single point with band energies (8 atoms, 864 k-points, bands at 180 k-points, spin-polarised): 16 s on 16 vCPUs (AMD EPYC).", "Our DFT code, r²SCAN single point with density of states (8 atoms, 196 k-points, 1,568-point k-mesh for the density of states, spin-polarised): 12 s on 16 vCPUs (AMD EPYC).", "Our DFT code, r²SCAN+SOC single point with density of states (8 atoms, 196 k-points, 1,568-point k-mesh for the density of states): 23 s on 16 vCPUs (AMD EPYC).", "Together these used 43 vCPU-minutes."]}}